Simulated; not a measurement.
{"title": "HF breaking the last Ge–Si back bond of (*Si)GeH₂F, with H₂O as the proton's relay, on Si(111), with one H on each top Si atom", "sort": "cleavage of the last back bond", "process": "chemical etching, by neutral molecules or atoms in a vacuum, with no ions, light or solvent", "equation": "(*Si)GeH₂F + HF(g) + H₂O(g) → *SiH + GeH₂F₂(g) + H₂O(g)", "notation": "A star marks an atom that is bound to the rest of the solid, a dot a dangling bond, and (g) one molecule or atom in the gas.", "surface": "Si(111), with one H on each top Si atom. In place of one H, a further Ge atom with H, H and F was bound to the surface.", "molecules": ["HF, hydrogen fluoride", "H₂O, water"], "series": [{"series": "A molecule breaks one of a surface atom's bonds (the etchant: HF; the surface: Si(111), with one H on each top Si atom; the site: 1; the bond: to *Si (a back bond); the atom's end groups: H₂F; the atom's bonds to the solid: 1; the added atom: Ge)", "what_changes": "the proton's relay", "here": "H₂O"}, {"series": "A molecule breaks one of a surface atom's bonds (the etchant: HF; the proton's relay: H₂O; the surface: Si(111), with one H on each top Si atom; the site: 1; the bond: to *Si (a back bond); the atom's bonds to the solid: 1; the added atom: Ge)", "what_changes": "the atom's end groups", "here": "H₂F"}], "method": {"slab": "The slab was cut from the bulk crystal, with 3 bilayers and an H-capped back. The lowest bilayer and its H are held. For this record DFT relaxed all but the 27 held atoms of the slab's 75 (GeSi₅₄H₁₉F), in a periodic cell of 11.53 by 11.53 Å at 120° (1.15 nm²) that is 27.5 Å high. The cell's sides and the held atoms' places were set beforehand, with our DFT code, another plane-wave PAW code.", "dft": "Plane-wave PAW DFT in VASP 6.6.1, with a cutoff of 500 eV, a 2×2 mesh of k-points shifted from Γ by 0.5 and 0.5 of a step, Gaussian smearing of 0.01 eV and a dipole correction. Each gas is one molecule in a box, at the same cutoff. The PAW datasets are VASP's F_GW_new, Ge_d, H_GW, O_GW_new and Si, whose projectors are applied in real space on slabs. Structures were converged on r²SCAN+rVV10's own forces, to 0.03 eV/Å unless a doubt says otherwise, by our optimiser, in which a learned potential only chooses the next point. Each energy is then a single point from a fresh start, with its total moment held at a whole number. Where a closed shell on a slab had orbitals that polarise easily, or a narrow gap, a start with opposed moments was tried too, and a triplet if that won, if the gap was narrow or, in r²SCAN+rVV10, if one atom had filled and empty levels close together. A molecule with a small gap was tried at other total moments. Other methods began from r²SCAN+rVV10's moments, and on a slab kept an open shell's total. The lowest state is given, and that search can miss a lower one. The values in HSE06-D3(BJ), rev-vdW-DF2 and RPBE are such single points on r²SCAN+rVV10's structures, and not those methods' own minima or saddles. RPBE has no dispersion term, so can put a state that dispersion binds, as it does a large adsorbed molecule, far too high. Short launches in RPBE start each run, seed its spins, and print the charges of r²SCAN+rVV10's orbitals, which they then hold still. Their energies and forces, of which VASP can warn, aren't used. HSE06's exact exchange is on VASP's coarser grid (PRECFOCK = Fast), which by an estimate puts about 1% of such cases off by 0.02 to 0.05 eV, or over 10% of a small value.", "search": "Paths were searched with the potential PET-MAD (PET-MAD-S 1.6, learned from r²SCAN without spin), with D3(BJ) added. From 1 choice of reacting atoms it relaxed 179 poses with the bonds half made, tried to climb from 26 of them to saddles, and drove the bonds from 16 other starts, and found 40 paths, repeats included. 4 of the lowest paths were then tried in DFT. The record gives one that runs downhill from the gas if there is one, and otherwise the lowest, preferring those without side reactions. Each saddle has a negative curvature in DFT, and was followed down on both sides. A lower path, or another reaction altogether, may exist. Any barrier between the gas and the path's start wasn't searched for in DFT. Beside those counts, a second search from 40 new starts, with another learned potential, offered DFT one further path. The lowest product was also sought by a second search, from new starts.", "clusters": "A value “on a cluster” is the slab's in HSE06-D3(BJ), plus the named method's less HSE06-D3(BJ)'s on H14F2GeOSi4, which is cut from each structure around the reacting atoms, with H on its 9 cut bonds. A gas is its own cluster. Those runs are PySCF's, all-electron and scalar-relativistic (X2C), with density fitting and no counterpoise correction. The functionals are in x2c-TZVPPall with added diffuse functions, and the VV10 and rVV10 terms are evaluated on densities that were converged without them. CCSD(T) is on restricted Hartree–Fock orbitals in x2c-TZVPPall, with a frozen core, and without the empty natural orbitals that MP2 and HSE06 hardly fill. MP2 adds those orbitals and the step to x2c-QZVPPall with diffuse functions, without extrapolating. Whatever the cluster leaves out, such as most of a molecule's binding by dispersion, stays the hybrid's. As a test of the cut, the change from r²SCAN+rVV10 to HSE06-D3(BJ) in the barrier differs by 0.03 eV between cluster and slab, or 1% of that value. In six steps of deposition, ωB97M-V's values on a cluster lay a mean 0.07 eV (6%) from its values on the whole slab in our DFT code, mostly binding more, and 0.19 eV (25%) for one adsorption.", "zero_point_terms": "They are harmonic, from the vibrations of 13 atoms at and around the reacting bonds, with all the others held. DFT's are from central differences of 0.03 Å, which soften the turning of an X–H, so that a free H₂'s or HF's reads up to about 200i cm⁻¹. "}, "known_errors": ["Where 17 saddles from the same search were set against experiments, mostly for small molecules on silicon and metals, r²SCAN+rVV10's energy from the gas was off by 0.38 eV on average (70% of their mean size), and too low in 16. Against seven measured activation energies of eliminations from silanes, halodisilanes and germanes in the gas, r²SCAN+rVV10 with zero-point terms was off by 0.18 eV on average (8%), and missed our mark on the changes between like reactions (0.28 eV off, or about 100% of their mean size). On those molecules ωB97M-V (7%) and CCSD(T) (5%) met our marks. The highest step of one atom's removal didn't predict the measured activation energies of eight whole etches of Si and SiO₂, and missed our mark. Three of those, all by halogens or their atoms, had a stage for which no path to a stable product was found, and the other five were off by 0.8 eV on average (about 80%). These checks, and any counts of repeated searches, are from calculations in our DFT code, another code. The quickest 26 of 28 steps that were searched afresh in both codes had the same sort of outcome, though in one a search found only a part of the path. Their r²SCAN+rVV10 barriers and other energies differed by a mean 0.018 eV (under 2%), and by at most 0.05 eV but for two reaction energies (0.13 and 0.28 eV), whose searches probably found different products. The other 2 weren't compared.", "In a random 44 steps with a whole barrier, a harder search from another seed moved that by a mean 0.04 eV (3%), and lowered no highest saddle by over 0.05 eV, but in two it found only a barrier 0.3 or 0.5 eV (5 or 48%) higher. Of eight with a partial or stray path, it lowered one by 1.05 eV (75% of those barriers' mean). Of 11 with no barrier, it gave a saddle in one. ", "Energies are electronic ones, extrapolated to no smearing, with no zero-point, thermal or entropy terms and no spin–orbit coupling. They hold for this slab and coverage, and the slab's size wasn't varied for this case."], "reacting_bonds": {"mechanism_searched": "The reacting Ge atom gains F, and the Si atom from which it parts gains H. The proton goes by way of H₂O, which takes it and gives up one of its own.", "site_and_mechanism": "by a relay", "bonds_to_form": ["Ge72–F76", "O78–H77", "Si46–H79"], "bonds_to_break": ["F76–H77", "O78–H79", "Ge72–Si46"]}, "outcome": "One saddle was found on the path.", "values": [{"quantity": "barrier", "definition": "The energy of the saddle less that of the adsorbed complex. The path itself starts 0.20 eV above the latter, and no barrier between those two was calculated.", "eV": {"r²SCAN+rVV10": 1.9, "CCSD(T) on a cluster": 2.39, "HSE06-D3(BJ)": 2.18, "rev-vdW-DF2": 1.85, "RPBE": 2.23, "ωB97M-V on a cluster": 2.21}, "agreement": "The slab's 3 methods with dispersion span 0.33 eV, or 17% of r²SCAN+rVV10's value.", "zero_point_term_to_add_eV": {"r²SCAN+rVV10": -0.1}}, {"quantity": "saddle's energy from the gas", "definition": "The energy of the saddle less that of the reactants apart. It's negative where the saddle lies below the gas's level.", "eV": {"r²SCAN+rVV10": 0.9, "CCSD(T) on a cluster": 1.57, "HSE06-D3(BJ)": 1.27, "rev-vdW-DF2": 0.94, "RPBE": 1.86, "ωB97M-V on a cluster": 1.35}, "agreement": "The slab's 3 methods with dispersion agree on the sign, and span 0.37 eV, or 41% of r²SCAN+rVV10's value. RPBE, without dispersion, has the same sign as r²SCAN+rVV10.", "zero_point_term_to_add_eV": {"r²SCAN+rVV10": 0.07}}, {"quantity": "reverse barrier", "definition": "The energy of the saddle less that of the path's end.", "eV": {"r²SCAN+rVV10": 1.56, "CCSD(T) on a cluster": 2.13, "HSE06-D3(BJ)": 1.71, "rev-vdW-DF2": 1.48, "RPBE": 2.17, "ωB97M-V on a cluster": 1.97}, "agreement": "The slab's 3 methods with dispersion span 0.23 eV, or 15% of r²SCAN+rVV10's value.", "zero_point_term_to_add_eV": {"r²SCAN+rVV10": -0.01}}, {"quantity": "adsorption energy", "definition": "The energy of the adsorbed complex less that of the reactants apart. It's negative where the gas binds, before it reacts. Only places near the reacting sites were searched.", "eV": {"r²SCAN+rVV10": -1.0, "CCSD(T) on a cluster": -0.82, "HSE06-D3(BJ)": -0.91, "rev-vdW-DF2": -0.91, "RPBE": -0.37, "ωB97M-V on a cluster": -0.86}, "agreement": "The slab's 3 methods with dispersion agree on the sign, and span 0.09 eV, or 9% of r²SCAN+rVV10's value. RPBE, without dispersion, has the same sign as r²SCAN+rVV10.", "zero_point_term_to_add_eV": {"r²SCAN+rVV10": 0.17}}, {"quantity": "reaction energy", "definition": "The energy of the products apart less that of the reactants apart. It's negative where the step releases energy. The surface after was relaxed from this path's end, and may not be in its lowest form.", "eV": {"r²SCAN+rVV10": -0.18, "CCSD(T) on a cluster": -0.13, "HSE06-D3(BJ)": 0.03, "rev-vdW-DF2": -0.12, "RPBE": -0.39, "ωB97M-V on a cluster": -0.15}, "agreement": "The slab's 3 methods with dispersion lie on both sides of zero, and span 0.21 eV, or 117% of r²SCAN+rVV10's value. RPBE, without dispersion, has the same sign as r²SCAN+rVV10.", "zero_point_term_to_add_eV": {"r²SCAN+rVV10": 0.01}}, {"quantity": "reaction energy before anything leaves", "definition": "The energy of the path's end less that of the reactants apart.", "eV": {"r²SCAN+rVV10": -0.65, "CCSD(T) on a cluster": -0.56, "HSE06-D3(BJ)": -0.44, "rev-vdW-DF2": -0.54, "RPBE": -0.31, "ωB97M-V on a cluster": -0.62}, "agreement": "The slab's 3 methods with dispersion agree on the sign, and span 0.21 eV, or 32% of r²SCAN+rVV10's value. RPBE, without dispersion, has the same sign as r²SCAN+rVV10.", "zero_point_term_to_add_eV": {"r²SCAN+rVV10": 0.07}}, {"quantity": "desorption energy of what leaves", "definition": "The energy of the products apart less that of the path's end. It includes the surface's relaxation afterwards, and no barrier to it was searched for.", "eV": {"r²SCAN+rVV10": 0.47, "CCSD(T) on a cluster": 0.43, "HSE06-D3(BJ)": 0.47, "rev-vdW-DF2": 0.42, "RPBE": -0.08, "ωB97M-V on a cluster": 0.47}, "agreement": "The slab's 3 methods with dispersion agree on the sign, and span 0.05 eV, or 11% of r²SCAN+rVV10's value. RPBE, without dispersion, has the opposite sign to r²SCAN+rVV10.", "zero_point_term_to_add_eV": {"r²SCAN+rVV10": -0.06}}], "rate_constants": {"about": "log₁₀ of rates in s⁻¹ over one saddle at one site, by harmonic transition-state theory. Each takes its method's energies, and r²SCAN+rVV10's quantum vibrations of the atoms that the zero-point terms cover, with those under 50 cm⁻¹ raised to that. The spread is that of the methods with dispersion. It isn't the whole error, since tunnelling, other paths, anharmonic motion and the other atoms' entropy are left out. None is given where a barrier is too low for the theory, or from a molecule that the method binds by under 3kT. They haven't been checked against measurements, and aren't rates of growth or etching.", "tables": [{"of": "From the adsorbed complex over the saddle. The molecule can desorb instead, so this doesn't rank gases by how readily they react.", "rates": [{"celsius": 25, "log10_per_second": {"r²SCAN+rVV10": -19.5, "CCSD(T) on a cluster": -27.9, "HSE06-D3(BJ)": -24.2, "rev-vdW-DF2": -18.6, "RPBE": -25.2, "ωB97M-V on a cluster": -24.8}, "spread_in_decades": 9.3}, {"celsius": 250, "log10_per_second": {"r²SCAN+rVV10": -6.7, "CCSD(T) on a cluster": -11.5, "HSE06-D3(BJ)": -9.4, "rev-vdW-DF2": -6.2, "RPBE": -9.9, "ωB97M-V on a cluster": -9.7}, "spread_in_decades": 5.3}, {"celsius": 600, "log10_per_second": {"r²SCAN+rVV10": 0.1, "CCSD(T) on a cluster": -2.8, "HSE06-D3(BJ)": -1.5, "rev-vdW-DF2": 0.4, "RPBE": null, "ωB97M-V on a cluster": -1.7}, "spread_in_decades": 3.2}]}, {"of": "Backwards from the path's end over the saddle. The molecule can desorb instead, so this doesn't rank gases by how readily they react.", "rates": [{"celsius": 25, "log10_per_second": {"r²SCAN+rVV10": -16.1, "CCSD(T) on a cluster": -25.8, "HSE06-D3(BJ)": -18.7, "rev-vdW-DF2": -14.7, "RPBE": null, "ωB97M-V on a cluster": -23.0}, "spread_in_decades": 11.1}, {"celsius": 250, "log10_per_second": {"r²SCAN+rVV10": -5.3, "CCSD(T) on a cluster": -10.8, "HSE06-D3(BJ)": -6.7, "rev-vdW-DF2": -4.5, "RPBE": null, "ωB97M-V on a cluster": -9.2}, "spread_in_decades": 6.3}, {"celsius": 600, "log10_per_second": {"r²SCAN+rVV10": 0.4, "CCSD(T) on a cluster": -2.9, "HSE06-D3(BJ)": -0.5, "rev-vdW-DF2": 0.9, "RPBE": null, "ωB97M-V on a cluster": -1.9}, "spread_in_decades": 3.8}]}]}, "notes": ["A separate search over sites and conformers found no product of this equation alone that lies more than 0.05 eV below this path's."], "states": {"about": "All of these are r²SCAN+rVV10's, unless a key names another method. An atom's number is its place in the cell, and a bonded neighbour is any atom within about 1.3 times the sum of the covalent radii, which at a saddle can be a mere contact. Energies count from the surface before the step, with any arriving gas far away. An imaginary wavenumber is from DFT's curvature along a direction that the optimiser's model gave, so its size is roughly a lower limit. Stiff vibrations are the harmonic ones above 1300 cm⁻¹, of the atoms around the reacting bonds alone. A slab's gap and edges are those of the whole thin slab at its k-points, surface states and underside included, so they aren't the material's own. Those points omit Γ, so they can overstate even the slab's gap, and serve only to compare states. Where a molecule has no bound empty level, its LUMO is a state of its box. The dipole is the whole cell's, and is positive where its positive end is on top. Bader's charges are left out where their basins were doubtful, and on a slab with covalent bonds between like atoms, where their signs can mislead. Hirshfeld's are on another scale, and are usually several times smaller. ", "in_order": [{"state": "the surface before the step", "is": "a minimum", "lengths_Å": {"Ge72–Si46": 2.38}, "stiff_vibrations_per_cm": [2107, 2125], "bonded_neighbours_Å": {"Si46": "Si43 2.35, Si45 2.35, Si37 2.35, Ge72 2.38", "Ge72": "H74 1.53, H73 1.53, F75 1.76, Si46 2.38"}, "hirshfeld_charges_e": {"Si46": 0.0, "Ge72": 0.32}, "gap_eV": {"r²SCAN+rVV10": 1.43, "HSE06-D3(BJ)": 1.85}, "band_edges_from_the_vacuum_eV": {"r²SCAN+rVV10": {"highest_filled": -5.24, "lowest_empty": -3.81}, "HSE06-D3(BJ)": {"highest_filled": -5.49, "lowest_empty": -3.63}}, "dipole_e_Å": -0.12}, {"state": "the first arriving gas", "is": "a molecule of HF", "lengths_Å": {"F76–H77": 0.92}, "stiff_vibrations_per_cm": [4055], "bonded_neighbours_Å": {"F76": "H77 0.92", "H77": "F76 0.92"}, "hirshfeld_charges_e": {"F76": -0.22, "H77": 0.22}, "homo_lumo_gap_eV": {"r²SCAN+rVV10": 9.72, "HSE06-D3(BJ)": 10.73}}, {"state": "the second arriving gas", "is": "a molecule of H₂O", "lengths_Å": {"O78–H79": 0.96}, "stiff_vibrations_per_cm": [1629, 3778, 3882], "bonded_neighbours_Å": {"O78": "H79 0.96, H80 0.96", "H79": "O78 0.96"}, "hirshfeld_charges_e": {"O78": -0.31, "H79": 0.15}, "homo_lumo_gap_eV": {"r²SCAN+rVV10": 7.19, "HSE06-D3(BJ)": 7.95}}, {"state": "the adsorbed complex", "is": "a minimum off the path, the lowest that was found with the gas whole, which may lie at another site", "energy_eV": -1.0, "lengths_Å": {"O78–H77": 1.55, "F76–H77": 0.97, "O78–H79": 0.96, "H80–F75": 1.76, "O78–F75": 2.73}, "stiff_vibrations_per_cm": [1639, 2117, 2138, 3106, 3602, 3814], "bonded_neighbours_Å": {"F75": "Ge72 1.79", "F76": "H77 0.97", "H77": "F76 0.97", "O78": "H79 0.96, H80 0.97", "H79": "O78 0.96", "H80": "O78 0.97"}, "hirshfeld_charges_e": {"F75": -0.21, "F76": -0.23, "H77": 0.11, "O78": -0.22, "H79": 0.16, "H80": 0.13}, "gap_eV": {"r²SCAN+rVV10": 1.43, "HSE06-D3(BJ)": 1.85}, "dipole_e_Å": -0.19}, {"state": "the path's start", "is": "a minimum", "energy_eV": -0.8, "lengths_Å": {"Ge72–F76": 2.61, "O78–H77": 1.56, "Si46–H79": 4.59, "F76–H77": 0.97, "O78–H79": 0.97, "Ge72–Si46": 2.39}}, {"state": "the saddle", "is": "a saddle", "energy_eV": 0.9, "lengths_Å": {"Ge72–F76": 1.91, "O78–H77": 1.0, "Si46–H79": 1.82, "F76–H77": 1.62, "O78–H79": 1.35, "Ge72–Si46": 2.66}, "angles_deg": {"H77–F76–Ge72": 95, "Si46–Ge72–F76": 88, "F76–H77–O78": 140, "H79–O78–H77": 90, "O78–H79–Si46": 159, "Ge72–Si46–H79": 52}, "imaginary_wavenumber_per_cm": 1049, "stiff_vibrations_per_cm": [1323, 1592, 2161, 2195, 3174, 3431], "bonded_neighbours_Å": {"Si46": "H79 1.82, Si45 2.35, Si43 2.37, Si37 2.38, Ge72 2.66", "Ge72": "H73 1.52, H74 1.52, F75 1.85, F76 1.91, Si46 2.66", "F76": "Ge72 1.91", "H77": "O78 1.00", "O78": "H80 0.98, H77 1.00", "H79": "Si46 1.82"}, "hirshfeld_charges_e": {"Si46": 0.02, "Ge72": 0.37, "F76": -0.25, "H77": 0.13, "O78": -0.16, "H79": 0.04}, "gap_eV": {"r²SCAN+rVV10": 1.44, "HSE06-D3(BJ)": 1.86}, "dipole_e_Å": -0.08}, {"state": "the path's end", "is": "a minimum", "energy_eV": -0.65, "lengths_Å": {"Ge72–F76": 1.74, "O78–H77": 0.96, "Si46–H79": 1.49, "F76–H77": 2.1, "O78–H79": 2.76, "Ge72–Si46": 4.57}, "stiff_vibrations_per_cm": [1620, 2190, 2193, 2233, 3736, 3839], "bonded_neighbours_Å": {"Si46": "H79 1.49, Si43 2.34, Si45 2.34, Si37 2.35", "Ge72": "H74 1.51, H73 1.52, F75 1.73, F76 1.74", "F76": "Ge72 1.74", "H77": "O78 0.96", "O78": "H80 0.96, H77 0.96", "H79": "Si46 1.49"}, "hirshfeld_charges_e": {"Si46": 0.06, "Ge72": 0.55, "F76": -0.2, "H77": 0.12, "O78": -0.3, "H79": -0.07}, "gap_eV": {"r²SCAN+rVV10": 1.43, "HSE06-D3(BJ)": 1.85}, "dipole_e_Å": 0.2}, {"state": "the surface after the step", "is": "a minimum", "lengths_Å": {"Si46–H79": 1.5}, "stiff_vibrations_per_cm": [2146], "bonded_neighbours_Å": {"Si46": "H79 1.50, Si43 2.34, Si45 2.35, Si37 2.35", "H79": "Si46 1.50"}, "hirshfeld_charges_e": {"Si46": 0.06, "H79": -0.07}, "gap_eV": {"r²SCAN+rVV10": 1.43, "HSE06-D3(BJ)": 1.85}, "band_edges_from_the_vacuum_eV": {"r²SCAN+rVV10": {"highest_filled": -5.05, "lowest_empty": -3.62}, "HSE06-D3(BJ)": {"highest_filled": -5.3, "lowest_empty": -3.45}}, "dipole_e_Å": 0.0}, {"state": "the first leaving gas", "is": "a molecule of GeH₂F₂", "lengths_Å": {"Ge72–F76": 1.73}, "stiff_vibrations_per_cm": [2182, 2206], "bonded_neighbours_Å": {"Ge72": "H74 1.52, H73 1.52, F75 1.73, F76 1.73", "F76": "Ge72 1.73"}, "hirshfeld_charges_e": {"Ge72": 0.56, "F76": -0.25}, "homo_lumo_gap_eV": {"r²SCAN+rVV10": 8.14, "HSE06-D3(BJ)": 8.9}}, {"state": "the second leaving gas", "is": "a molecule of H₂O", "lengths_Å": {"O78–H77": 0.96}, "stiff_vibrations_per_cm": [1631, 3778, 3881], "bonded_neighbours_Å": {"H77": "O78 0.96", "O78": "H77 0.96, H80 0.96"}, "hirshfeld_charges_e": {"H77": 0.15, "O78": -0.31}, "homo_lumo_gap_eV": {"r²SCAN+rVV10": 7.2, "HSE06-D3(BJ)": 7.95}}]}, "structures": {"about": "Positions in Å of the reacting groups and the atoms that hold them, with the vacuum along +z. The minima and saddles are r²SCAN+rVV10's. The slab is periodic in its plane, so two bonded atoms may be printed a cell apart.", "the path's start": "Si37 5.77 5.54 13.78; Si43 1.91 5.55 13.81; Si45 3.86 2.22 13.77; Si46 3.84 4.43 14.55; Ge72 4.19 4.19 16.90; H73 4.42 5.42 17.77; H74 3.45 3.06 17.62; F75 5.83 3.48 16.82; F76 1.78 5.06 17.42; H77 1.32 4.24 17.64; O78 0.66 2.86 17.94; H79 1.16 2.15 17.51; H80 -0.23 2.78 17.58", "the saddle": "Si37 5.78 5.56 13.82; Si43 1.94 5.56 13.79; Si45 3.87 2.20 13.81; Si46 3.85 4.41 14.61; Ge72 4.87 4.75 17.05; H73 6.03 5.72 16.96; H74 4.48 4.04 18.34; F75 5.77 3.29 16.36; F76 3.59 6.14 17.32; H77 2.32 5.14 17.42; O78 2.03 4.23 17.14; H79 3.02 4.20 16.21; H80 1.17 4.31 16.68", "the path's end": "Si37 5.76 5.55 13.78; Si43 1.93 5.55 13.74; Si45 3.85 2.21 13.76; Si46 3.83 4.43 14.51; Ge72 5.68 4.51 18.69; H73 7.17 4.68 18.97; H74 4.69 4.30 19.81; F75 5.52 3.21 17.56; F76 5.21 5.92 17.79; H77 3.11 5.81 17.78; O78 2.49 5.28 18.29; H79 3.78 4.42 16.00; H80 1.85 4.96 17.65"}, "run_times": ["relaxations with the learned potential PET-MAD and D3(BJ) (75 atoms): 74 s on 8 vCPUs (AMD EPYC).", "search for the step's paths with the learned potential PET-MAD and D3(BJ) (80 atoms): 2,172 s on 16 vCPUs (AMD EPYC).", "starts for a second search with the learned potential PET-MAD and D3(BJ) (80 atoms): 204 s on 8 vCPUs (AMD EPYC).", "searches for saddles and their ends with a learned potential, and not DFT (80 atoms): 290 s on one shared H100.", "single points on a second search's paths with the learned potential PET-MAD and D3(BJ) (80 atoms): 50 s on 4 vCPUs (AMD EPYC).", "search for the lowest product with the learned potential PET-MAD and D3(BJ), 2 runs (77 to 80 atoms): 119 to 156 s each on 16 vCPUs (AMD EPYC).", "first guesses at the step's saddles with the learned potential PET-MAD and D3(BJ) (77 atoms): 273 s on 16 vCPUs (AMD EPYC).", "relaxations with a learned potential, and not DFT (72 atoms): 13 s on one shared H100.", "checks of the proposed structures with the learned potential PET-MAD and D3(BJ) (77 atoms): 23 s on 8 vCPUs (AMD EPYC).", "single points of a molecule or a capped cluster in HSE06-D3(BJ), ωB97M-V, r²SCAN+rVV10, in a triple-zeta basis, in PySCF, 9 runs (2 to 22 atoms): 8 to 183 s each on 8 vCPUs (AMD EPYC, Intel Xeon).", "CCSD(T) of a molecule or a capped cluster in a triple-zeta basis, with MP2 in a quadruple-zeta one, in PySCF, 4 runs (17 to 22 atoms): 347 to 1,812 s each on 16 vCPUs (AMD EPYC).", "CCSD(T) of a molecule or a capped cluster in a triple-zeta basis, with MP2 in a quadruple-zeta one, in PySCF, 5 runs (2 to 14 atoms): 6 to 47 s each on 8 vCPUs (AMD EPYC)."]}